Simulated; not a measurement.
{"formula": "Fe8N", "space_group": "I4/mmm", "property": "shifts of the vibrations at Γ with pressure", "method": {"name": "harmonic modes at Γ, from force constants by displacements in r²SCAN, in cells with 2% less and more volume, with the shape and atoms relaxed, in the same magnetic order", "program": "The DFT code, with our own scripts for the modes and their slopes", "known_error": "In our only test on a metal, Sb, the slope was nearly twice the measured one, while in 14 insulators without moments, half of 62 measured slopes, all under 10 cm⁻¹ per GPa, were met within 0.4."}, "notes": ["A Grüneisen parameter is −d ln ν/d ln V, and a slope is that times the frequency over the bulk modulus, both at zero pressure and 0 K.", "In our tests, two codes' Grüneisen parameters differed by up to 0.15 for lines above 170 cm⁻¹, and mostly by up to 0.4 for those from 90 to 150, and none under 90 was compared. For a line near 90 cm⁻¹ that pressure softens fast, they were −5.9 and −4.4.", "In our tests on 20 non-magnetic metals in r²SCAN, 1.5 times the k-points along each axis changed the highest line's Grüneisen parameter by 3% or less in 18, and by 10 and 14% in the other two.", "The k-points can move a metal's low modes far: in our tests a denser mesh raised one by half in one metal, and made a large imaginary one real in another.", "The remaining notes are on the crystal's structure and ground state.", "r²SCAN can give a metal moments that are too large, or that the real one lacks, and can choose the wrong order."], "caution": "Some of these results are doubtful; see the notes after them.", "structure": {"cell": {"a": 5.72, "c": 6.173}, "sites": [["Fe", "4d", 0, 0.5, 0.25], ["Fe", "4e", 0, 0, 0.2985], ["Fe", "8h", 0.2409, 0.2409, 0], ["N", "2a", 0, 0, 0]], "relaxed_in": "r²SCAN", "starting_structure": "a calculated one from the Materials Project"}, "values": {"highest_mode_slope_cm-1_per_GPa": 5.1, "highest_mode_gruneisen_parameter": 1.41, "least_gruneisen_parameter_of_modes_from_50_cm-1": 0.4, "modes": [{"frequency_cm-1": 131, "symmetry": "Eg", "allowed_in": "Raman", "gruneisen_parameter": 0.4, "slope_cm-1_per_GPa": 0.2, "kinetic_energy_and_motion": "Fe 100%; turns Fe₆N groups"}, {"frequency_cm-1": 163, "symmetry": "B1g", "allowed_in": "Raman", "gruneisen_parameter": 1.1, "slope_cm-1_per_GPa": 0.9, "kinetic_energy_and_motion": "Fe 100%"}, {"frequency_cm-1": 183, "symmetry": "Eu", "allowed_in": "infrared", "gruneisen_parameter": 1.46, "slope_cm-1_per_GPa": 1.4, "kinetic_energy_and_motion": "Fe 99%; bends Fe₆N groups"}, {"frequency_cm-1": 197, "symmetry": "B1u", "allowed_in": "neither Raman nor infrared", "gruneisen_parameter": 1.25, "slope_cm-1_per_GPa": 1.3, "kinetic_energy_and_motion": "Fe 100%; bends Fe₆N groups"}, {"frequency_cm-1": 203, "symmetry": "A2u", "allowed_in": "infrared", "gruneisen_parameter": 1.26, "slope_cm-1_per_GPa": 1.3, "kinetic_energy_and_motion": "Fe 93%; bends Fe₆N groups"}, {"frequency_cm-1": 211, "symmetry": "A2g", "allowed_in": "neither Raman nor infrared", "gruneisen_parameter": 1.3, "slope_cm-1_per_GPa": 1.4, "kinetic_energy_and_motion": "Fe 100%; turns Fe₆N groups"}, {"frequency_cm-1": 218, "symmetry": "Eg", "allowed_in": "Raman", "gruneisen_parameter": 0.99, "slope_cm-1_per_GPa": 1.1, "kinetic_energy_and_motion": "Fe 100%"}, {"frequency_cm-1": 244, "symmetry": "A1g", "allowed_in": "Raman", "gruneisen_parameter": 0.8, "slope_cm-1_per_GPa": 1.0, "kinetic_energy_and_motion": "Fe 100%; stretches Fe–N antisymmetrically"}, {"frequency_cm-1": 262, "symmetry": "B2g", "allowed_in": "Raman", "gruneisen_parameter": 1.48, "slope_cm-1_per_GPa": 2.0, "kinetic_energy_and_motion": "Fe 100%; stretches Fe–N antisymmetrically"}, {"frequency_cm-1": 263, "symmetry": "A2u", "allowed_in": "infrared", "gruneisen_parameter": 1.78, "slope_cm-1_per_GPa": 2.4, "kinetic_energy_and_motion": "Fe 99%"}, {"frequency_cm-1": 269, "symmetry": "Eg", "allowed_in": "Raman", "gruneisen_parameter": 2.1, "slope_cm-1_per_GPa": 2.9, "kinetic_energy_and_motion": "Fe 100%; bends Fe₆N groups"}, {"frequency_cm-1": 271, "symmetry": "Eu", "allowed_in": "infrared", "gruneisen_parameter": 2.16, "slope_cm-1_per_GPa": 3.0, "kinetic_energy_and_motion": "Fe 99%"}, {"frequency_cm-1": 274, "symmetry": "B1g", "allowed_in": "Raman", "gruneisen_parameter": 2.34, "slope_cm-1_per_GPa": 3.3, "kinetic_energy_and_motion": "Fe 100%; bends Fe₆N groups"}, {"frequency_cm-1": 305, "symmetry": "Eu", "allowed_in": "infrared", "gruneisen_parameter": 1.28, "slope_cm-1_per_GPa": 2.0, "kinetic_energy_and_motion": "Fe 89%; bends Fe₆N groups"}, {"frequency_cm-1": 395, "symmetry": "A1g", "allowed_in": "Raman", "gruneisen_parameter": 1.54, "slope_cm-1_per_GPa": 3.1, "kinetic_energy_and_motion": "Fe 100%; stretches Fe–N symmetrically"}, {"frequency_cm-1": 512, "symmetry": "Eu", "allowed_in": "infrared", "gruneisen_parameter": 1.77, "slope_cm-1_per_GPa": 4.7, "kinetic_energy_and_motion": "N 84%, Fe 16%; stretches Fe–N antisymmetrically"}, {"frequency_cm-1": 701, "symmetry": "A2u", "allowed_in": "infrared", "gruneisen_parameter": 1.41, "slope_cm-1_per_GPa": 5.1, "kinetic_energy_and_motion": "N 89%; stretches Fe–N antisymmetrically"}], "bulk_modulus_GPa": 195, "percent_change_of_axes_for_1_percent_of_volume": {"a": 0.37, "c": 0.26}}, "ground_state": {"method": "r²SCAN", "program": "dft", "energy_above_hull_meV_per_atom": 0, "magnetic_order": "ferromagnetic"}, "notes_on_the_results": {"notes": ["If it's really a metal, free electrons largely hide the infrared lines.", "A separate calculation of its harmonic spectrum, by frozen waves, found no imaginary mode at its own wavevectors."]}, "run_times": {"this_property": ["r²SCAN relaxation in a fixed cell, 7 runs (9 atoms, 864 k-points, spin-polarised): from 15 s (3 steps) to 20 s (4 steps) on 16 vCPUs (AMD EPYC), summing to 2.0 min.", "r²SCAN finite-difference Γ-point phonons with their ground state, 3 runs (9 atoms, 864 k-points, spin-polarised): 6.5 to 7.0 min each on 16 vCPUs (AMD EPYC), summing to 20 min.", "Together these used 5.9 vCPU-hours."]}}